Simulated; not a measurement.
{"formula": "LuB2", "space_group": "P6/mmm", "property": "electric field gradients and quadrupole couplings", "method": {"name": "r²SCAN", "program": "dft", "known_error": "In our tests on 74 crystals, 83 quadrupole couplings of various elements lay typically 10% from the measured ones, and within 25% four times in five, though small ones can be far off."}, "notes": ["The gradients are for atoms at rest. Vzz is the tensor's principal value of largest size. A coupling is the size of eQVzz/h, for the isotope's tabulated quadrupole moment Q (Stone, IAEA, INDC(NDS)-0833, 2021).", "Spin–orbit coupling is left out, which can move the gradients at and beside Lu. In our tests it moved some heavy elements' by next to nothing, and Bi's in Bi₂Se₃ by over half."], "caution": "Some of these results are doubtful; see the notes after them.", "values": {"sites": {"Lu": {"Vzz_1e21_V_per_m2": 3.04, "asymmetry": 0.0, "isotope": "175Lu", "quadrupole_coupling_size_MHz": 256, "highest_NQR_line_MHz": 54.9}, "B": {"Vzz_1e21_V_per_m2": 0.35, "asymmetry": 0.0, "Vzz_axis": "along c", "isotope": "11B", "quadrupole_coupling_size_MHz": 0.346, "highest_NQR_line_MHz": 0.173}}}, "structure": {"cell": {"a": 3.23, "c": 3.691}, "sites": [["Lu", "1a", 0, 0, 0], ["B", "2d", "1/3", "2/3", 0.5]], "relaxed_in": "r²SCAN", "starting_structure": "a measured one from the Crystallography Open Database"}, "ground_state": {"method": "r²SCAN", "program": "dft", "energy_above_hull_meV_per_atom": 0, "magnetic_order": "none"}, "notes_on_the_results": {"notes": ["By Löwdin's projections, B's p orbital along the axis of Vzz holds 0.87 electrons, and the two across it 0.84 each on average. These counts move charge from anions to cations, so they compare only between sites with like neighbours, and to about 0.03 electron. In our tests an imbalance of under 0.2 electron followed the gradient poorly.", "At Lu, a coarser mesh of k-points may change the gradient by up to a quarter, or by 0.04 × 10²¹ V/m² where it is small."]}, "run_times": {"this_property": ["r²SCAN single point with electric field gradients (3 atoms, 36,750 k-points): 8 s on 16 vCPUs (AMD EPYC).", "r²SCAN single point with electric field gradients (3 atoms, 13,750 k-points): 12 s on 4 vCPUs (AMD EPYC).", "r²SCAN single point (3 atoms, 7,938 k-points): 8 s on 4 vCPUs (AMD EPYC).", "Together these used 3.5 vCPU-minutes."]}}